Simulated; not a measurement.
{"formula": "CrFe", "space_group": "Cmme", "property": "magnetic moments under pressure", "method": {"name": "r²SCAN, from cells of slightly less and more volume with the shape and atoms relaxed, at 0 K", "program": "dft", "known_error": "In our tests of r²SCAN on three strongly magnetic metals, the net moment's fall with pressure was within 12% of the measured one in two of them, but three times too small in YFe₂, and in 29 crystals whose d ln m/d ln V was 1 or more, another meta-GGA found no magnetic order in half, and typically differed by a factor of two in the rest."}, "notes": ["The remaining notes are on the crystal's structure and ground state.", "r²SCAN puts the magnetic metals Cr, Fe and Co too low in energy beside many of their compounds, so one that has been made can seem unstable, most of all where that element is among its competing phases.", "r²SCAN can give a metal moments that are too large, or that the real one lacks, and can choose the wrong order."], "caution": "The crystal's structure or ground state is in some doubt; see the notes after the results.", "structure": {"cell": {"a": 2.864, "b": 3.963, "c": 8.035}, "sites": [["Cr", "4g", 0, 0.25, 0.1229], ["Fe", "4g", 0, 0.25, 0.6252]], "relaxed_in": "r²SCAN", "starting_structure": "a calculated one from the Alexandria database"}, "values": {"log_moment_slope_with_log_volume": 1.18, "hydrostatic_bulk_modulus_GPa": 216}, "ground_state": {"method": "r²SCAN", "program": "dft", "energy_above_hull_meV_per_atom": 192, "magnetic_order": "antiferromagnetic", "kind_of_order_is_decided_in_this_method": false}, "notes_on_the_results": {"notes": ["With 2% less and more volume (steps of 0.02 in ln V), and the shape and atoms relaxed, in the same magnetic order, the pressure changes by +4.52 and −4.10 GPa, which is a bulk modulus of 216 GPa. Each 1% of volume changes a by 0.32%, b by 0.33% and c by 0.35%.", "The integral of the spin density's size, which is 1.51 μB per atom, changes by −2.32% when squeezed and by +2.42% when stretched, so d ln m/d ln V is 1.18.", "The remaining notes are on the crystal's structure and ground state.", "The magnetic order is undecided, since the lowest states are too close to rank with confidence."]}, "run_times": {"this_property": ["r²SCAN relaxation in a fixed cell, 6 runs (8 atoms, 1,200 k-points, spin-polarised): from 18 s (3 steps) to 29 s (4 steps) on 16 vCPUs (AMD EPYC), summing to 2.3 min."]}}